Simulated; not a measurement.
{"material": "YRh on InAlP₂(001)", "family": "metallic compounds on III–V and II–VI semiconductors", "design": {"semiconductor": "InAlP2", "face": "(001)", "contact": "YRh"}, "name": "YRh on InAlP₂(001)", "semiconductor": "InAlP2", "semiconductor_face": "(001)", "contact": "YRh", "contact_structure": "relaxed from COD 2310893", "contact_space_group": "Pm-3m", "spin": "none, so any magnetic order is left out", "terminating_element": null, "segregated_element": null, "method": "Periodic cells of alternating semiconductor and contact, each with two interfaces and its own orientation of the contact, which takes the strain. The learned potential PET-MAD chose each cell's endings and arrangement. Our DFT code then relaxed all but the semiconductor's middle in r²SCAN (PAW, 480 eV). A barrier joins r²SCAN's Fermi level to the bulk's HSE06 band edges through the electrostatic potential in that middle, with spin–orbit coupling in the valence edge. It and the interface energy are means of the cell's two interfaces. The interface energy is against the bulk semiconductor and the strained contact, whose strain energy is the learned potential's, at the chemical potentials given, which are in the middle of any range that is left free, and against the pure element for any added atoms. That with no reservoir has each cell at the potentials that favour it least, of those that the two crystals allow with the difference between the two mixed elements held as given. A relaxation has settled once its forces are under 0.12 eV/Å and the next step promises under 0.03 eV, or once they are under 0.35 eV/Å and two steps have gained under 0.03 eV.", "check_against_measurements": {"summary": "This method failed its comparison with measurements on such contacts. Against 47 published barriers of cleanly laid contacts on III–V crystals, nearly all pure metals and two on an antimony-covered face, it was 0.30 eV off (root mean square), and 0.19 eV too low on average. The difference between two contacts on one crystal was 0.22 eV off, which is worse than the 0.17 eV of predicting none, though the difference between two semiconductors under one metal did beat that. These compounds, the ordered alloys and interface energies are unchecked. So these values are this method's, and aren't known to be a real contact's.", "properties": {}}, "notes": ["every interface is clean and at 0 K; the search lets the outer 3 to 4 Å of each crystal mix, which for a reactive metal can take up most or all of the contact, as that may be only 11 Å thick", "the search is short and can miss the lowest arrangement, and the barriers have no image lowering or band bending", "the k-mesh is shifted to leave out the zone's centre, so states at a band's very edge aren't sampled; a negative barrier means that the Fermi level lies in the band, and its size is rough", "VASP supplied the band edges' small steps from the k-mesh to the true extrema, and the spin–orbit shift", "the two mixed elements' chemical potentials differ as the energies of formation of InP and AlP do, or as nearly as the contact allows", "InAlP₂ is an ordered crystal, which stands for the alloy with equal parts"], "caution": "Some of these results are doubtful; see the notes after them.", "electron_barrier_eV": 0.81, "hole_barrier_eV": 1.42, "hse06_band_gap_eV": 2.23, "interface_energy_J_per_m2": -0.68, "interface_energy_with_no_reservoir_J_per_m2": -0.04, "values_are": "means over the cells", "cells_without_a_result": 0, "barrier_standard_error_eV": 0.16, "barrier_standard_error_is": "from the difference between a cell's two interfaces", "chemical_potentials_against_the_elements_eV": {"In": -0.36, "Al": -1.1, "P": -0.36, "Y": -0.89, "Rh": -0.89}, "cells": [{"contact_face": "(110)", "contact_strains_percent": [1.7, -4.1], "area_angstrom2": 96.6, "formula": "Al24In24P54Rh31Y36", "electron_barrier_eV": 0.96, "hole_barrier_eV": 1.27, "interface_energy_J_per_m2": -0.68, "k_mesh": [4, 2, 1], "largest_force_eV_per_angstrom": 0.108, "relaxation_settled": true, "thickest_mixed_layer_angstrom": 3.9, "contact_atoms": 67, "contact_atoms_over_3.6_angstrom_from_the_semiconductors": 23, "structure_from_the_learned_potential": {"lattice_angstrom": [[8.024, 0.0, 0.0], [0.0, 12.035, 0.0], [0.851, -4.241, 37.754]], "species": ["Rh", "Rh", "Rh", "Rh", "Y", "Rh", "Y", "Y", "Y", "Y", "Y", "Rh", "P", "P", "P", "P", "P", "Rh", "Rh", "Y", "Rh", "P", "Rh", "Y", "Y", "Y", "Y", "Y", "In", "In", "In", "In", "In", "In", "P", "P", "P", "P", "P", "P", "Al", "Al", "Al", "Al", "Al", "Al", "P", "P", "P", "P", "P", "P", "In", "In", "In", "In", "In", "In", "P", "P", "P", "P", "P", "P", "Al", "Al", "Al", "Al", "Al", "Al", "P", "P", "P", "P", "P", "P", "In", "In", "In", "In", "In", "In", "P", "P", "P", "P", "P", "P", "Al", "Al", "Al", "Al", "Al", "Al", "P", "P", "P", "P", "P", "P", "In", "In", "In", "In", "In", "In", "P", "P", "P", "P", "P", "Y", "Y", "P", "Y", "Al", "Y", "P", "Y", "P", "Al", "Y", "Rh", "P", "Rh", "P", "Rh", "Al", "Al", "P", "Al", "Al", "P", "Y", "Y", "Y", "Y", "Rh", "Y", "Rh", "Y", "Rh", "Rh", "Rh", "Rh", "Y", "Rh", "Y", "Rh", "Y", "Rh", "Y", "Rh", "Y", "Rh", "Y", "Rh", "Y", "Rh", "Y", "Rh", "Y", "Rh", "Y", "Rh", "Y", "Rh", "Y", "Rh"], "cartesian_positions_angstrom": [[1.724, 1.573, -15.64], [7.218, 3.59, -15.51], [1.862, 7.88, -15.427], [4.625, 11.646, -15.361], [1.819, 4.485, -15.438], [7.301, 9.614, -15.419], [4.68, 8.763, -15.253], [7.316, 6.712, -15.295], [1.897, 10.751, -15.267], [4.405, 2.374, -15.217], [7.218, 0.728, -15.003], [3.86, 6.256, -14.511], [5.53, 4.735, -14.34], [1.686, 6.439, -13.451], [7.872, 10.521, -13.333], [1.719, 2.345, -13.394], [3.905, 10.631, -13.248], [3.53, 0.92, -12.872], [5.844, 6.263, -12.56], [7.642, 4.107, -12.566], [5.893, 11.335, -12.425], [5.763, 1.664, -12.286], [1.905, 10.476, -12.208], [3.697, 4.183, -12.214], [7.91, 8.068, -12.067], [3.682, 7.989, -12.04], [0.38, 0.559, -11.411], [3.906, 0.056, -10.393], [6.049, 9.7, -10.086], [6.015, 6.014, -9.936], [6.003, 2.898, -9.855], [2.023, 6.121, -9.846], [2.041, 2.887, -9.854], [1.875, 9.517, -9.744], [8.03, 1.962, -8.468], [4.045, 10.064, -8.342], [4.033, 2.037, -8.323], [7.894, 9.972, -8.261], [8.002, 6.007, -8.286], [4.058, 6.058, -8.252], [8.021, 12.023, -7.051], [0.018, 3.98, -7.04], [4.025, 8.048, -6.978], [4.032, 4.055, -6.965], [7.995, 7.99, -6.957], [4.02, 0.013, -6.961], [6.04, 0.012, -5.708], [6.052, 3.995, -5.703], [6.004, 8.024, -5.663], [1.99, 0.005, -5.719], [2.008, 3.999, -5.706], [2.005, 8.035, -5.699], [6.018, 10.03, -4.14], [6.018, 2.006, -4.14], [6.018, 6.018, -4.14], [2.006, 10.03, -4.14], [2.006, 2.006, -4.14], [2.006, 6.018, -4.14], [0.0, 10.03, -2.588], [0.0, 2.006, -2.588], [0.0, 6.018, -2.588], [4.012, 10.03, -2.588], [4.012, 2.006, -2.588], [4.012, 6.018, -2.588], [0.0, 0.0, -1.294], [0.0, 4.012, -1.294], [0.0, 8.024, -1.294], [4.012, 12.035, -1.294], [4.012, 4.012, -1.294], [4.012, 8.024, -1.294], [6.018, 0.0, 0.0], [6.018, 4.012, 0.0], [6.018, 8.024, 0.0], [2.006, 0.0, 0.0], [2.006, 4.012, 0.0], [2.006, 8.024, 0.0], [6.018, 10.03, 1.552], [6.018, 2.006, 1.552], [6.018, 6.018, 1.552], [2.006, 10.03, 1.552], [2.006, 2.006, 1.552], [2.006, 6.018, 1.552], [0.0, 10.03, 3.104], [0.0, 2.006, 3.104], [0.0, 6.018, 3.104], [4.012, 10.03, 3.104], [4.012, 2.006, 3.104], [4.012, 6.018, 3.104], [0.0, 0.0, 4.398], [0.0, 4.012, 4.398], [0.0, 8.024, 4.398], [4.012, 12.035, 4.398], [4.012, 4.012, 4.398], [4.012, 8.024, 4.398], [6.037, 0.021, 5.718], [6.024, 3.889, 5.741], [6.018, 8.116, 5.688], [2.027, -0.025, 5.712], [1.987, 4.013, 5.671], [1.986, 8.033, 5.697], [5.929, 6.036, 7.04], [1.783, 6.035, 7.188], [1.593, 2.018, 7.201], [6.795, 1.875, 7.298], [2.119, 9.987, 7.268], [6.047, 10.101, 7.311], [3.904, 6.014, 8.598], [0.072, 10.037, 8.871], [3.455, 2.166, 9.027], [4.081, 10.202, 8.966], [7.695, 5.966, 8.965], [5.538, 4.024, 9.633], [2.079, 4.368, 9.985], [6.435, 1.493, 9.95], [2.14, 11.968, 10.03], [7.618, 8.127, 10.27], [4.151, 7.901, 10.538], [0.107, 2.48, 11.048], [6.347, 10.989, 10.957], [1.657, 7.22, 11.164], [4.226, 1.802, 11.39], [7.583, 5.572, 12.029], [4.567, 4.302, 12.208], [2.245, 3.888, 12.644], [6.15, 8.406, 12.418], [1.012, 10.984, 12.364], [3.359, 11.875, 12.58], [6.445, 2.875, 12.804], [1.422, 1.407, 12.962], [4.945, 6.461, 12.97], [0.49, 8.584, 13.039], [2.502, 6.268, 13.173], [5.18, 10.446, 13.373], [3.944, 2.308, 14.702], [6.77, 0.398, 14.897], [1.522, 10.636, 15.057], [4.035, 8.392, 14.957], [1.351, 7.421, 15.078], [1.217, 4.244, 15.157], [6.608, 3.363, 15.176], [6.729, 6.458, 15.155], [4.005, 5.385, 15.106], [6.844, 9.463, 15.063], [4.182, 11.389, 15.311], [1.326, 1.416, 15.436], [0.06, 8.456, 17.515], [2.746, 9.394, 17.428], [-0.06, 2.354, 17.654], [2.703, 3.381, 17.498], [5.44, 10.411, 17.552], [0.011, 11.448, 17.485], [2.698, 6.387, 17.484], [5.379, 7.388, 17.45], [5.316, 4.362, 17.533], [-0.003, 5.435, 17.53], [2.765, 0.455, 17.653], [5.363, 1.386, 17.465], [6.765, 6.47, 19.976], [1.378, 7.443, 19.999], [6.612, 0.387, 20.106], [1.332, 1.388, 20.013], [4.061, 8.355, 19.863], [6.715, 9.408, 20.098], [1.395, 4.452, 19.925], [4.076, 5.409, 20.03], [4.047, 2.464, 20.111], [6.734, 3.465, 20.028], [1.321, 10.382, 19.842], [4.031, 11.31, 19.971]]}, "structure_relaxed_in_r2scan": {"lattice_angstrom": [[8.024, 0.0, 0.0], [0.0, 12.035, 0.0], [0.827, -4.225, 37.804]], "species": ["Rh", "Rh", "Rh", "Rh", "Y", "Rh", "Y", "Y", "Y", "Y", "Y", "Rh", "P", "P", "P", "P", "P", "Rh", "Rh", "Y", "Rh", "P", "Rh", "Y", "Y", "Y", "Y", "Y", "In", "In", "In", "In", "In", "In", "P", "P", "P", "P", "P", "P", "Al", "Al", "Al", "Al", "Al", "Al", "P", "P", "P", "P", "P", "P", "In", "In", "In", "In", "In", "In", "P", "P", "P", "P", "P", "P", "Al", "Al", "Al", "Al", "Al", "Al", "P", "P", "P", "P", "P", "P", "In", "In", "In", "In", "In", "In", "P", "P", "P", "P", "P", "P", "Al", "Al", "Al", "Al", "Al", "Al", "P", "P", "P", "P", "P", "P", "In", "In", "In", "In", "In", "In", "P", "P", "P", "P", "P", "Y", "Y", "P", "Y", "Al", "Y", "P", "Y", "P", "Al", "Y", "Rh", "P", "Rh", "P", "Rh", "Al", "Al", "P", "Al", "Al", "P", "Y", "Y", "Y", "Y", "Rh", "Y", "Rh", "Y", "Rh", "Rh", "Rh", "Rh", "Y", "Rh", "Y", "Rh", "Y", "Rh", "Y", "Rh", "Y", "Rh", "Y", "Rh", "Y", "Rh", "Y", "Rh", "Y", "Rh", "Y", "Rh", "Y", "Rh", "Y", "Rh"], "cartesian_positions_angstrom": [[1.654, 1.553, -15.693], [7.188, 3.559, -15.53], [1.865, 7.852, -15.466], [4.609, 11.623, -15.401], [1.82, 4.475, -15.486], [7.296, 9.531, -15.423], [4.679, 8.737, -15.277], [7.308, 6.635, -15.364], [1.897, 10.744, -15.329], [4.378, 2.392, -15.3], [7.185, 0.681, -15.101], [3.868, 6.188, -14.53], [5.554, 4.688, -14.282], [1.641, 6.437, -13.518], [7.902, 10.521, -13.392], [1.84, 2.312, -13.489], [3.894, 10.611, -13.271], [3.682, 0.924, -12.94], [5.824, 6.217, -12.527], [7.721, 3.994, -12.643], [5.906, 11.257, -12.496], [5.836, 1.562, -12.187], [1.915, 10.451, -12.221], [3.701, 4.116, -12.188], [7.782, 8.075, -12.214], [3.591, 7.925, -12.113], [0.525, 0.59, -11.541], [3.942, 0.05, -10.407], [6.05, 9.667, -10.099], [6.02, 5.964, -9.921], [5.978, 2.847, -9.798], [2.034, 6.096, -9.838], [1.99, 2.831, -9.844], [1.886, 9.44, -9.793], [8.004, 2.017, -8.402], [4.036, 10.068, -8.348], [3.993, 2.052, -8.29], [7.925, 9.988, -8.298], [8.013, 6.018, -8.281], [4.068, 6.058, -8.228], [8.006, 12.031, -7.06], [0.002, 4.011, -7.012], [4.032, 8.051, -6.976], [4.029, 4.067, -6.95], [7.992, 8.007, -6.975], [4.007, 0.01, -6.951], [6.028, 0.008, -5.705], [6.038, 4.004, -5.677], [6.01, 8.032, -5.659], [1.976, 0.006, -5.717], [2.001, 4.008, -5.693], [2.003, 8.036, -5.702], [6.018, 10.03, -4.14], [6.018, 2.006, -4.14], [6.018, 6.018, -4.14], [2.006, 10.03, -4.14], [2.006, 2.006, -4.14], [2.006, 6.018, -4.14], [0.0, 10.03, -2.588], [0.0, 2.006, -2.588], [0.0, 6.018, -2.588], [4.012, 10.03, -2.588], [4.012, 2.006, -2.588], [4.012, 6.018, -2.588], [0.0, 0.0, -1.294], [0.0, 4.012, -1.294], [0.0, 8.024, -1.294], [4.012, 12.035, -1.294], [4.012, 4.012, -1.294], [4.012, 8.024, -1.294], [6.018, 0.0, 0.0], [6.018, 4.012, 0.0], [6.018, 8.024, 0.0], [2.006, 0.0, 0.0], [2.006, 4.012, 0.0], [2.006, 8.024, 0.0], [6.018, 10.03, 1.552], [6.018, 2.006, 1.552], [6.018, 6.018, 1.552], [2.006, 10.03, 1.552], [2.006, 2.006, 1.552], [2.006, 6.018, 1.552], [0.0, 10.03, 3.104], [0.0, 2.006, 3.104], [0.0, 6.018, 3.104], [4.012, 10.03, 3.104], [4.012, 2.006, 3.104], [4.012, 6.018, 3.104], [0.0, 0.0, 4.398], [0.0, 4.012, 4.398], [0.0, 8.024, 4.398], [4.012, 12.035, 4.398], [4.012, 4.012, 4.398], [4.012, 8.024, 4.398], [6.036, 0.017, 5.708], [6.02, 3.902, 5.742], [6.019, 8.126, 5.689], [2.016, -0.036, 5.7], [1.984, 4.04, 5.676], [1.979, 8.023, 5.683], [5.917, 6.056, 7.054], [1.785, 6.06, 7.224], [1.593, 2.023, 7.172], [6.783, 1.873, 7.278], [2.089, 9.957, 7.267], [6.062, 10.116, 7.338], [3.9, 6.0, 8.639], [0.062, 10.086, 8.91], [3.486, 2.182, 8.954], [4.061, 10.144, 8.884], [7.709, 5.996, 8.958], [5.588, 4.012, 9.581], [2.038, 4.277, 9.977], [6.314, 1.427, 9.91], [2.279, 11.951, 9.924], [7.644, 8.162, 10.3], [4.158, 7.944, 10.55], [0.021, 2.318, 11.03], [6.876, 11.161, 11.326], [1.674, 7.195, 11.142], [4.212, 1.935, 11.361], [7.55, 5.608, 12.063], [4.592, 4.338, 12.182], [2.233, 3.898, 12.614], [6.235, 8.413, 12.417], [1.526, 10.814, 12.264], [3.623, 12.032, 12.634], [6.429, 2.894, 12.818], [1.483, 1.29, 12.934], [4.948, 6.512, 12.976], [0.567, 8.56, 13.02], [2.504, 6.263, 13.177], [5.32, 10.435, 13.46], [3.904, 2.304, 14.654], [6.69, 0.457, 15.016], [1.48, 10.674, 15.03], [4.041, 8.434, 14.93], [1.351, 7.409, 15.06], [1.218, 4.238, 15.13], [6.597, 3.416, 15.192], [6.694, 6.458, 15.176], [4.006, 5.357, 15.079], [6.977, 9.486, 14.97], [4.156, 11.404, 15.366], [1.261, 1.422, 15.4], [0.041, 8.448, 17.514], [2.721, 9.404, 17.427], [-0.075, 2.388, 17.665], [2.676, 3.386, 17.508], [5.412, 10.402, 17.566], [-0.006, 11.463, 17.513], [2.681, 6.394, 17.46], [5.362, 7.397, 17.47], [5.284, 4.363, 17.548], [-0.022, 5.426, 17.536], [2.74, 0.477, 17.632], [5.343, 1.405, 17.526], [6.741, 6.45, 19.991], [1.347, 7.437, 19.976], [6.596, 0.38, 20.098], [1.315, 1.38, 20.008], [4.02, 8.365, 19.861], [6.681, 9.385, 20.09], [1.382, 4.445, 19.932], [4.05, 5.42, 20.04], [4.038, 2.459, 20.126], [6.716, 3.448, 20.052], [1.294, 10.394, 19.828], [4.009, 11.337, 19.962]]}}, {"contact_face": "(110)", "contact_strains_percent": [1.7, -4.1], "area_angstrom2": 96.6, "formula": "Al23In24P55Rh29Y35", "electron_barrier_eV": 0.86, "hole_barrier_eV": 1.37, "interface_energy_J_per_m2": -0.57, "rough_electron_barriers_at_the_semiconductors_upper_and_lower_faces_from_the_field_in_its_middle_eV": [1.11, 0.61], "k_mesh": [6, 2, 1], "largest_force_eV_per_angstrom": 0.101, "relaxation_settled": true, "thickest_mixed_layer_angstrom": 4.5, "contact_atoms": 64, "contact_atoms_over_3.6_angstrom_from_the_semiconductors": 29, "structure_from_the_learned_potential": {"lattice_angstrom": [[4.012, 4.012, 0.0], [-12.035, 12.035, 0.0], [2.326, -4.216, 37.09]], "species": ["Rh", "Rh", "Rh", "Rh", "Rh", "Rh", "Y", "Y", "Y", "Y", "Y", "Y", "P", "P", "P", "Y", "Y", "Rh", "Y", "Rh", "P", "Rh", "P", "P", "Y", "Y", "In", "P", "In", "In", "In", "In", "Y", "In", "P", "P", "P", "P", "P", "P", "Al", "Al", "Al", "Al", "Al", "Al", "P", "P", "P", "P", "P", "P", "In", "In", "In", "In", "In", "In", "P", "P", "P", "P", "P", "P", "Al", "Al", "Al", "Al", "Al", "Al", "P", "P", "P", "P", "P", "P", "In", "In", "In", "In", "In", "In", "P", "P", "P", "P", "P", "P", "Al", "Al", "Al", "Al", "Al", "Al", "P", "P", "P", "P", "P", "P", "In", "In", "In", "In", "In", "In", "P", "P", "P", "P", "P", "P", "Al", "Al", "Al", "Al", "Al", "P", "Y", "P", "P", "Y", "Rh", "Y", "Y", "P", "Y", "P", "Rh", "P", "Rh", "Y", "Y", "Rh", "Y", "Rh", "Y", "Y", "Rh", "Y", "Rh", "Rh", "Rh", "Rh", "Rh", "Rh", "Rh", "Rh", "Y", "Y", "Y", "Y", "Y", "Y", "Rh", "Rh", "Rh", "Rh", "Rh", "Rh", "Y", "Y", "Y", "Y", "Y", "Y"], "cartesian_positions_angstrom": [[-3.304, 11.372, -15.389], [-6.434, 12.275, -15.401], [-0.558, 6.315, -15.381], [-4.047, 6.901, -15.292], [-1.495, 1.603, -15.241], [-9.812, 13.027, -15.215], [-8.582, 10.433, -15.21], [-2.607, 4.381, -15.142], [-7.962, 15.163, -15.058], [0.601, 3.392, -14.915], [-2.002, 8.84, -14.924], [-5.433, 9.422, -14.812], [-4.684, 12.065, -13.727], [2.419, 4.545, -13.132], [-9.879, 11.72, -13.074], [-7.17, 12.814, -12.723], [-0.042, 6.373, -12.666], [-9.673, 14.211, -12.585], [-4.046, 6.747, -12.485], [-1.017, 2.629, -12.412], [-2.197, 4.646, -12.373], [-8.242, 9.92, -12.31], [-1.97, 8.65, -11.95], [-6.052, 8.945, -11.934], [-3.842, 10.725, -11.442], [-11.664, 12.21, -10.951], [0.922, 3.468, -10.712], [-8.969, 13.324, -10.473], [-6.93, 11.093, -10.25], [-5.679, 13.693, -9.948], [1.976, 6.062, -9.755], [-2.081, 4.901, -9.74], [-1.884, 8.274, -9.253], [-5.867, 8.171, -9.327], [-7.951, 14.09, -8.56], [-3.97, 9.897, -8.446], [-3.996, 6.091, -8.347], [0.149, 1.994, -8.402], [-0.156, 6.134, -8.277], [-7.922, 10.019, -8.14], [-0.014, 0.04, -7.095], [0.019, 4.0, -7.078], [-8.056, 12.115, -7.03], [-4.027, 11.914, -7.022], [-4.054, 8.041, -6.892], [-3.89, 4.088, -6.884], [-6.036, 12.042, -5.728], [-10.058, 12.033, -5.733], [-1.977, 8.044, -5.696], [-6.062, 7.997, -5.668], [2.016, 4.019, -5.744], [-1.914, 4.008, -5.668], [-6.018, 10.03, -4.14], [-6.018, 14.041, -4.14], [-2.006, 6.018, -4.14], [-2.006, 10.03, -4.14], [-10.03, 14.041, -4.14], [2.006, 6.018, -4.14], [-4.012, 10.03, -2.588], [-8.024, 10.03, -2.588], [0.0, 6.018, -2.588], [-4.012, 6.018, -2.588], [-8.024, 14.041, -2.588], [0.0, 2.006, -2.588], [-4.012, 12.035, -1.294], [-8.024, 12.035, -1.294], [0.0, 8.024, -1.294], [-4.012, 8.024, -1.294], [0.0, 0.0, -1.294], [0.0, 4.012, -1.294], [-6.018, 12.035, 0.0], [-10.03, 12.035, 0.0], [-2.006, 8.024, 0.0], [-6.018, 8.024, 0.0], [2.006, 4.012, 0.0], [-2.006, 4.012, 0.0], [-6.018, 10.03, 1.552], [-6.018, 14.041, 1.552], [-2.006, 6.018, 1.552], [-2.006, 10.03, 1.552], [-10.03, 14.041, 1.552], [2.006, 6.018, 1.552], [-4.012, 10.03, 3.104], [-8.024, 10.03, 3.104], [0.0, 6.018, 3.104], [-4.012, 6.018, 3.104], [-8.024, 14.041, 3.104], [0.0, 2.006, 3.104], [-4.012, 12.035, 4.398], [-8.024, 12.035, 4.398], [0.0, 8.024, 4.398], [-4.012, 8.024, 4.398], [0.0, 0.0, 4.398], [0.0, 4.012, 4.398], [-6.011, 11.962, 5.692], [-10.031, 12.072, 5.695], [-2.002, 7.988, 5.71], [-6.023, 8.04, 5.744], [2.01, 4.058, 5.662], [-2.015, 3.984, 5.676], [-5.998, 14.004, 7.141], [2.024, 2.095, 7.216], [-1.918, 5.955, 7.253], [-2.093, 10.003, 7.258], [1.908, 6.019, 7.268], [-5.992, 10.029, 7.384], [-0.037, 2.155, 8.67], [-3.997, 5.833, 8.741], [-8.116, 10.141, 8.797], [-7.948, 14.141, 8.775], [-0.003, 5.721, 8.911], [-3.975, 10.034, 8.951], [-8.867, 12.168, 9.713], [-3.884, 7.892, 9.834], [-0.035, 7.785, 9.899], [-11.723, 12.235, 9.884], [-0.437, 2.388, 11.0], [-1.952, 7.775, 11.441], [-7.618, 9.803, 11.468], [-5.598, 7.931, 11.558], [-2.324, 3.643, 11.72], [-7.31, 13.996, 11.717], [-9.98, 12.655, 11.765], [-3.694, 10.096, 11.973], [0.048, 5.298, 11.948], [-5.757, 11.807, 12.098], [-3.975, 5.794, 12.225], [1.616, 2.938, 12.239], [3.362, 4.347, 12.224], [-9.061, 11.305, 13.351], [-6.95, 10.916, 14.269], [-0.148, 2.311, 14.395], [-5.801, 8.306, 14.423], [-11.044, 11.658, 14.487], [-2.409, 7.836, 14.54], [1.817, 4.343, 14.532], [0.794, 7.204, 14.646], [-8.902, 13.781, 14.627], [-1.181, 5.158, 14.679], [-5.216, 12.948, 14.633], [-3.804, 10.335, 14.797], [-4.427, 5.807, 14.865], [-7.02, 13.42, 16.966], [-7.588, 8.765, 17.001], [1.589, 2.015, 16.947], [-0.879, 7.477, 17.034], [-1.642, 2.706, 16.99], [-4.198, 8.114, 17.011], [-9.001, 11.385, 16.966], [-5.612, 10.738, 17.036], [3.643, 4.031, 17.038], [-2.859, 5.455, 17.146], [0.365, 4.709, 17.005], [-2.214, 10.143, 17.135], [-7.35, 11.108, 19.541], [-3.942, 10.51, 19.512], [-10.697, 11.715, 19.476], [-1.269, 5.026, 19.595], [2.029, 4.396, 19.507], [-4.542, 5.734, 19.548], [-5.323, 13.122, 19.467], [-5.94, 8.525, 19.458], [-8.683, 13.698, 19.448], [0.748, 7.027, 19.458], [0.042, 2.405, 19.437], [-2.57, 7.746, 19.464]]}, "structure_relaxed_in_r2scan": {"lattice_angstrom": [[4.012, 4.012, 0.0], [-12.035, 12.035, 0.0], [2.323, -4.25, 37.099]], "species": ["Rh", "Rh", "Rh", "Rh", "Rh", "Rh", "Y", "Y", "Y", "Y", "Y", "Y", "P", "P", "P", "Y", "Y", "Rh", "Y", "Rh", "P", "Rh", "P", "P", "Y", "Y", "In", "P", "In", "In", "In", "In", "Y", "In", "P", "P", "P", "P", "P", "P", "Al", "Al", "Al", "Al", "Al", "Al", "P", "P", "P", "P", "P", "P", "In", "In", "In", "In", "In", "In", "P", "P", "P", "P", "P", "P", "Al", "Al", "Al", "Al", "Al", "Al", "P", "P", "P", "P", "P", "P", "In", "In", "In", "In", "In", "In", "P", "P", "P", "P", "P", "P", "Al", "Al", "Al", "Al", "Al", "Al", "P", "P", "P", "P", "P", "P", "In", "In", "In", "In", "In", "In", "P", "P", "P", "P", "P", "P", "Al", "Al", "Al", "Al", "Al", "P", "Y", "P", "P", "Y", "Rh", "Y", "Y", "P", "Y", "P", "Rh", "P", "Rh", "Y", "Y", "Rh", "Y", "Rh", "Y", "Y", "Rh", "Y", "Rh", "Rh", "Rh", "Rh", "Rh", "Rh", "Rh", "Rh", "Y", "Y", "Y", "Y", "Y", "Y", "Rh", "Rh", "Rh", "Rh", "Rh", "Rh", "Y", "Y", "Y", "Y", "Y", "Y"], "cartesian_positions_angstrom": [[-3.399, 11.239, -15.412], [-6.387, 12.271, -15.368], [-0.512, 6.387, -15.308], [-4.08, 6.902, -15.22], [-1.509, 1.615, -15.142], [-9.768, 13.07, -15.167], [-8.552, 10.456, -15.229], [-2.586, 4.432, -15.077], [-7.891, 15.187, -15.056], [0.626, 3.4, -14.876], [-2.042, 8.859, -14.891], [-5.534, 9.36, -14.655], [-4.627, 12.1, -13.736], [2.527, 4.509, -13.103], [-9.779, 11.762, -13.071], [-7.093, 12.914, -12.675], [-0.048, 6.495, -12.578], [-9.593, 14.234, -12.534], [-4.034, 6.739, -12.422], [-1.054, 2.584, -12.354], [-2.105, 4.699, -12.317], [-8.104, 9.96, -12.317], [-1.959, 8.654, -11.916], [-5.966, 8.89, -11.85], [-3.849, 10.761, -11.443], [-11.631, 12.181, -10.845], [0.923, 3.436, -10.713], [-8.951, 13.269, -10.4], [-6.889, 11.129, -10.199], [-5.647, 13.739, -9.938], [1.975, 6.017, -9.741], [-2.095, 4.833, -9.674], [-1.925, 8.238, -9.216], [-5.957, 8.185, -9.213], [-7.924, 14.098, -8.523], [-3.99, 9.921, -8.465], [-4.04, 6.067, -8.365], [0.149, 1.961, -8.366], [-0.168, 6.074, -8.29], [-7.948, 10.09, -8.1], [-0.022, 0.024, -7.053], [0.004, 3.969, -7.065], [-8.046, 12.161, -6.986], [-4.024, 11.944, -7.064], [-4.106, 8.046, -6.926], [-3.928, 4.059, -6.894], [-6.015, 12.048, -5.719], [-10.061, 12.041, -5.714], [-2.014, 8.035, -5.721], [-6.079, 8.001, -5.664], [1.996, 4.019, -5.731], [-1.945, 4.002, -5.678], [-6.018, 10.03, -4.14], [-6.018, 14.041, -4.14], [-2.006, 6.018, -4.14], [-2.006, 10.03, -4.14], [-10.03, 14.041, -4.14], [2.006, 6.018, -4.14], [-4.012, 10.03, -2.588], [-8.024, 10.03, -2.588], [0.0, 6.018, -2.588], [-4.012, 6.018, -2.588], [-8.024, 14.041, -2.588], [0.0, 2.006, -2.588], [-4.012, 12.035, -1.294], [-8.024, 12.035, -1.294], [0.0, 8.024, -1.294], [-4.012, 8.024, -1.294], [0.0, 0.0, -1.294], [0.0, 4.012, -1.294], [-6.018, 12.035, 0.0], [-10.03, 12.035, 0.0], [-2.006, 8.024, 0.0], [-6.018, 8.024, 0.0], [2.006, 4.012, 0.0], [-2.006, 4.012, 0.0], [-6.018, 10.03, 1.552], [-6.018, 14.041, 1.552], [-2.006, 6.018, 1.552], [-2.006, 10.03, 1.552], [-10.03, 14.041, 1.552], [2.006, 6.018, 1.552], [-4.012, 10.03, 3.104], [-8.024, 10.03, 3.104], [0.0, 6.018, 3.104], [-4.012, 6.018, 3.104], [-8.024, 14.041, 3.104], [0.0, 2.006, 3.104], [-4.012, 12.035, 4.398], [-8.024, 12.035, 4.398], [0.0, 8.024, 4.398], [-4.012, 8.024, 4.398], [0.0, 0.0, 4.398], [0.0, 4.012, 4.398], [-6.01, 11.973, 5.687], [-10.032, 12.078, 5.69], [-2.006, 7.992, 5.7], [-6.025, 8.049, 5.738], [2.007, 4.059, 5.658], [-2.016, 3.974, 5.671], [-6.018, 14.011, 7.151], [2.005, 2.099, 7.225], [-1.939, 5.953, 7.237], [-2.096, 10.009, 7.248], [1.908, 6.013, 7.282], [-6.006, 10.042, 7.387], [-0.044, 2.126, 8.696], [-4.01, 5.835, 8.728], [-8.133, 10.179, 8.792], [-7.966, 14.132, 8.766], [-0.03, 5.71, 8.874], [-3.978, 10.025, 8.928], [-8.938, 12.193, 9.712], [-3.891, 7.887, 9.812], [-0.039, 7.777, 9.856], [-11.753, 12.195, 9.901], [-0.411, 2.365, 11.033], [-1.947, 7.785, 11.4], [-7.569, 9.836, 11.438], [-5.564, 7.943, 11.583], [-2.337, 3.605, 11.65], [-7.284, 13.949, 11.729], [-9.961, 12.708, 11.809], [-3.645, 10.094, 11.931], [0.029, 5.291, 11.887], [-5.705, 11.802, 12.078], [-3.929, 5.786, 12.198], [1.622, 2.99, 12.227], [3.382, 4.331, 12.25], [-9.009, 11.337, 13.329], [-6.878, 10.943, 14.213], [-0.112, 2.26, 14.42], [-5.77, 8.326, 14.434], [-10.969, 11.581, 14.521], [-2.399, 7.834, 14.561], [1.78, 4.354, 14.498], [0.835, 7.2, 14.599], [-8.908, 13.796, 14.628], [-1.16, 5.184, 14.671], [-5.169, 12.982, 14.618], [-3.797, 10.357, 14.768], [-4.414, 5.814, 14.835], [-7.018, 13.43, 16.998], [-7.592, 8.779, 17.033], [1.612, 2.008, 17.014], [-0.859, 7.466, 17.052], [-1.639, 2.695, 17.025], [-4.218, 8.137, 17.046], [-9.004, 11.4, 16.981], [-5.626, 10.768, 17.027], [3.659, 4.031, 17.076], [-2.86, 5.449, 17.126], [0.374, 4.704, 17.016], [-2.219, 10.159, 17.119], [-7.341, 11.114, 19.567], [-3.935, 10.528, 19.501], [-10.705, 11.712, 19.565], [-1.246, 5.006, 19.554], [2.048, 4.397, 19.553], [-4.554, 5.753, 19.533], [-5.323, 13.139, 19.504], [-5.929, 8.545, 19.478], [-8.685, 13.695, 19.509], [0.745, 7.04, 19.514], [0.044, 2.412, 19.494], [-2.569, 7.749, 19.464]]}}, {"contact_face": "(100)", "contact_strains_percent": [5.1, 5.1], "area_angstrom2": 64.4, "formula": "Al15In16P37Rh21Y24", "electron_barrier_eV": 0.78, "hole_barrier_eV": 1.45, "interface_energy_J_per_m2": -0.91, "rough_electron_barriers_at_the_semiconductors_upper_and_lower_faces_from_the_field_in_its_middle_eV": [0.23, 1.33], "depth_of_the_deepest_atom_whose_bonding_differs_from_the_bulks_angstrom": 4.0, "k_mesh": [4, 4, 1], "largest_force_eV_per_angstrom": 0.085, "relaxation_settled": true, "thickest_mixed_layer_angstrom": 3.4, "contact_atoms": 45, "contact_atoms_over_3.6_angstrom_from_the_semiconductors": 17, "structure_from_the_learned_potential": {"lattice_angstrom": [[8.024, 0.0, 0.0], [0.0, 8.024, 0.0], [-1.3, 2.703, 38.464]], "species": ["Y", "Y", "Y", "Y", "Y", "P", "Rh", "Rh", "Rh", "Rh", "P", "P", "Rh", "P", "Y", "Y", "Y", "Y", "Rh", "P", "In", "In", "In", "In", "P", "P", "P", "P", "Al", "Al", "Al", "Al", "P", "P", "P", "P", "In", "In", "In", "In", "P", "P", "P", "P", "Al", "Al", "Al", "Al", "P", "P", "P", "P", "In", "In", "In", "In", "P", "P", "P", "P", "Al", "Al", "Al", "Al", "P", "P", "P", "P", "In", "In", "In", "In", "P", "P", "P", "P", "Y", "Al", "Al", "Al", "P", "P", "Y", "Y", "Y", "Y", "P", "P", "Rh", "Rh", "Rh", "Rh", "Rh", "Y", "Y", "Y", "Y", "Y", "Rh", "Rh", "Rh", "Rh", "Rh", "Y", "Y", "Y", "Y", "Y", "Rh", "Rh", "Rh", "Rh", "Rh"], "cartesian_positions_angstrom": [[6.021, 3.701, -16.697], [4.564, 6.944, -16.43], [1.219, 5.277, -16.376], [2.953, 2.18, -16.344], [7.773, 0.66, -16.25], [2.136, 7.579, -15.201], [6.682, 5.774, -14.955], [7.998, 3.223, -14.772], [4.002, 4.489, -14.745], [5.359, 1.858, -14.541], [6.179, 7.841, -14.134], [2.02, 3.743, -13.926], [1.968, 1.346, -13.744], [6.02, 3.988, -13.667], [3.896, 6.802, -12.915], [0.371, 6.632, -12.921], [7.886, 2.286, -12.149], [3.96, 2.63, -12.121], [6.007, 0.28, -11.906], [2.06, 0.475, -11.523], [2.1, 5.624, -10.09], [6.06, 6.364, -10.031], [5.928, 1.613, -9.648], [1.975, 2.43, -9.64], [0.057, 5.984, -8.442], [4.051, 6.008, -8.396], [7.966, 2.015, -8.195], [3.975, 2.033, -8.135], [0.033, 7.95, -7.03], [8.002, 4.07, -6.994], [3.988, 7.959, -6.993], [4.046, 4.092, -6.964], [6.029, -0.022, -5.724], [6.03, 4.034, -5.67], [2.001, -0.021, -5.688], [2.006, 4.031, -5.704], [6.018, 6.018, -4.14], [6.018, 2.006, -4.14], [2.006, 6.018, -4.14], [2.006, 2.006, -4.14], [0.0, 6.018, -2.588], [0.0, 2.006, -2.588], [4.012, 6.018, -2.588], [4.012, 2.006, -2.588], [0.0, 0.0, -1.294], [8.024, 4.012, -1.294], [4.012, 8.024, -1.294], [4.012, 4.012, -1.294], [6.018, 0.0, 0.0], [6.018, 4.012, 0.0], [2.006, 0.0, 0.0], [2.006, 4.012, 0.0], [6.018, 6.018, 1.552], [6.018, 2.006, 1.552], [2.006, 6.018, 1.552], [2.006, 2.006, 1.552], [0.0, 6.018, 3.104], [0.0, 2.006, 3.104], [4.012, 6.018, 3.104], [4.012, 2.006, 3.104], [0.0, 0.0, 4.398], [8.024, 4.012, 4.398], [4.012, 8.024, 4.398], [4.012, 4.012, 4.398], [6.016, -0.002, 5.762], [6.018, 4.008, 5.684], [2.007, -0.022, 5.662], [2.005, 4.003, 5.725], [6.003, 2.056, 7.266], [6.01, 5.964, 7.264], [2.001, 6.073, 7.245], [1.994, 1.918, 7.223], [7.996, 2.167, 8.901], [4.01, 2.165, 8.903], [7.991, 5.842, 8.938], [4.04, 5.821, 8.947], [1.986, 3.987, 9.71], [0.038, 0.006, 9.78], [3.968, -0.004, 9.775], [5.997, 4.08, 10.162], [2.001, 0.041, 11.338], [5.993, 8.02, 11.33], [7.857, 2.03, 12.09], [0.072, 6.067, 12.104], [3.983, 1.976, 12.134], [4.026, 6.083, 12.134], [2.008, 3.988, 12.397], [5.944, 4.074, 12.556], [2.334, 7.695, 13.723], [5.675, 0.374, 13.716], [3.989, 4.031, 14.124], [1.247, 2.601, 14.234], [6.767, 5.488, 14.281], [8.02, 0.037, 15.309], [1.53, 5.02, 15.371], [6.46, 3.05, 15.42], [3.337, 1.61, 15.562], [4.626, 6.491, 15.512], [7.178, 5.635, 17.113], [4.0, 4.038, 17.116], [0.827, 2.444, 17.141], [5.675, 0.766, 17.09], [2.32, 7.313, 17.09], [4.821, 6.432, 18.667], [1.582, 4.834, 18.75], [6.431, 3.237, 18.798], [3.192, 1.654, 18.784], [8.012, 0.039, 18.721], [7.24, 5.618, 20.385], [3.998, 3.987, 20.379], [0.808, 2.459, 20.521], [5.638, 0.86, 20.359], [2.332, 7.286, 20.357]]}, "structure_relaxed_in_r2scan": {"lattice_angstrom": [[8.024, 0.0, 0.0], [0.0, 8.024, 0.0], [-1.296, 2.553, 38.383]], "species": ["Y", "Y", "Y", "Y", "Y", "P", "Rh", "Rh", "Rh", "Rh", "P", "P", "Rh", "P", "Y", "Y", "Y", "Y", "Rh", "P", "In", "In", "In", "In", "P", "P", "P", "P", "Al", "Al", "Al", "Al", "P", "P", "P", "P", "In", "In", "In", "In", "P", "P", "P", "P", "Al", "Al", "Al", "Al", "P", "P", "P", "P", "In", "In", "In", "In", "P", "P", "P", "P", "Al", "Al", "Al", "Al", "P", "P", "P", "P", "In", "In", "In", "In", "P", "P", "P", "P", "Y", "Al", "Al", "Al", "P", "P", "Y", "Y", "Y", "Y", "P", "P", "Rh", "Rh", "Rh", "Rh", "Rh", "Y", "Y", "Y", "Y", "Y", "Rh", "Rh", "Rh", "Rh", "Rh", "Y", "Y", "Y", "Y", "Y", "Rh", "Rh", "Rh", "Rh", "Rh"], "cartesian_positions_angstrom": [[6.033, 3.874, -16.655], [4.579, 7.144, -16.378], [1.238, 5.456, -16.338], [2.962, 2.347, -16.332], [7.775, 0.807, -16.197], [2.128, 7.777, -15.198], [6.629, 5.955, -14.919], [8.015, 3.444, -14.762], [4.03, 4.613, -14.738], [5.418, 2.005, -14.585], [6.221, 8.016, -14.04], [2.041, 3.915, -13.94], [1.897, 1.569, -13.778], [6.047, 4.131, -13.606], [3.843, 6.928, -12.898], [0.344, 6.613, -12.824], [7.78, 2.278, -12.215], [3.951, 2.768, -12.134], [5.928, 0.279, -11.804], [2.016, 0.558, -11.613], [2.155, 5.505, -10.171], [6.079, 6.369, -9.975], [5.894, 1.693, -9.601], [1.954, 2.409, -9.664], [0.116, 5.949, -8.46], [4.047, 5.946, -8.394], [7.972, 1.99, -8.188], [3.923, 1.987, -8.106], [0.038, 7.912, -7.047], [8.01, 4.054, -7.003], [3.988, 7.904, -6.995], [4.04, 4.051, -6.952], [6.033, -0.034, -5.72], [6.036, 4.023, -5.662], [1.999, -0.023, -5.682], [2.001, 4.026, -5.684], [6.018, 6.018, -4.14], [6.018, 2.006, -4.14], [2.006, 6.018, -4.14], [2.006, 2.006, -4.14], [0.0, 6.018, -2.588], [0.0, 2.006, -2.588], [4.012, 6.018, -2.588], [4.012, 2.006, -2.588], [0.0, 0.0, -1.294], [8.024, 4.012, -1.294], [4.012, 8.024, -1.294], [4.012, 4.012, -1.294], [6.018, 0.0, 0.0], [6.018, 4.012, 0.0], [2.006, 0.0, 0.0], [2.006, 4.012, 0.0], [6.018, 6.018, 1.552], [6.018, 2.006, 1.552], [2.006, 6.018, 1.552], [2.006, 2.006, 1.552], [0.0, 6.018, 3.104], [0.0, 2.006, 3.104], [4.012, 6.018, 3.104], [4.012, 2.006, 3.104], [0.0, 0.0, 4.398], [8.024, 4.012, 4.398], [4.012, 8.024, 4.398], [4.012, 4.012, 4.398], [6.016, -0.002, 5.756], [6.017, 3.989, 5.726], [2.009, 0.0, 5.621], [2.005, 4.095, 5.757], [6.009, 2.007, 7.325], [6.023, 5.99, 7.286], [2.014, 6.202, 7.363], [2.008, 1.958, 7.155], [8.024, 2.038, 8.912], [4.0, 2.033, 8.918], [7.851, 5.712, 9.123], [4.21, 5.671, 9.143], [1.994, 3.967, 9.593], [0.702, -0.129, 9.502], [3.393, -0.147, 9.563], [6.03, 4.26, 10.226], [1.998, 0.037, 11.545], [5.985, 8.034, 11.702], [7.858, 2.027, 11.924], [0.021, 6.075, 12.04], [4.035, 1.974, 11.967], [4.046, 6.084, 12.066], [2.028, 3.968, 12.307], [5.961, 4.082, 12.577], [2.313, 7.618, 13.846], [5.612, 0.501, 13.979], [3.969, 4.008, 14.063], [1.242, 2.603, 14.165], [6.748, 5.542, 14.296], [7.996, 0.054, 15.308], [1.494, 5.013, 15.276], [6.467, 3.063, 15.345], [3.309, 1.649, 15.501], [4.578, 6.469, 15.479], [7.185, 5.67, 17.114], [3.998, 4.038, 17.119], [0.803, 2.426, 17.122], [5.631, 0.818, 17.112], [2.311, 7.307, 17.083], [4.818, 6.464, 18.615], [1.584, 4.845, 18.672], [6.418, 3.264, 18.743], [3.187, 1.655, 18.738], [7.996, 0.051, 18.691], [7.233, 5.648, 20.312], [3.983, 4.032, 20.299], [0.811, 2.471, 20.451], [5.627, 0.881, 20.303], [2.353, 7.298, 20.291]]}}, {"contact_face": "(111)", "contact_strains_percent": [-0.4, -4.1], "area_angstrom2": 96.6, "formula": "Al24In24P54Rh30Y37", "electron_barrier_eV": 0.63, "hole_barrier_eV": 1.6, "interface_energy_J_per_m2": -0.56, "rough_electron_barriers_at_the_semiconductors_upper_and_lower_faces_from_the_field_in_its_middle_eV": [0.42, 0.83], "k_mesh": [4, 2, 1], "largest_force_eV_per_angstrom": 0.118, "relaxation_settled": true, "thickest_mixed_layer_angstrom": 3.9, "contact_atoms": 67, "contact_atoms_over_3.6_angstrom_from_the_semiconductors": 29, "structure_from_the_learned_potential": {"lattice_angstrom": [[-8.024, 0.0, 0.0], [-4.012, -12.035, 0.0], [-0.763, 3.816, 38.104]], "species": ["Rh", "Rh", "Rh", "Rh", "Rh", "Y", "Y", "Y", "Y", "Y", "P", "Rh", "Rh", "P", "P", "Rh", "Y", "Y", "P", "Rh", "Rh", "Y", "P", "P", "Y", "Y", "Y", "In", "In", "In", "In", "In", "In", "P", "P", "P", "P", "P", "P", "Al", "Al", "Al", "Al", "Al", "Al", "P", "P", "P", "P", "P", "P", "In", "In", "In", "In", "In", "In", "P", "P", "P", "P", "P", "P", "Al", "Al", "Al", "Al", "Al", "Al", "P", "P", "P", "P", "P", "P", "In", "In", "In", "In", "In", "In", "P", "P", "P", "P", "P", "P", "Al", "Al", "Al", "Al", "Al", "Al", "P", "P", "P", "P", "P", "P", "In", "In", "In", "In", "In", "In", "P", "P", "P", "P", "P", "P", "Al", "Al", "Al", "Al", "Al", "Y", "Y", "P", "P", "P", "P", "P", "P", "Y", "Y", "Y", "Y", "Al", "Rh", "Rh", "Rh", "Rh", "Rh", "Y", "Y", "Y", "Y", "Y", "Rh", "Rh", "Rh", "Rh", "Rh", "Y", "Y", "Y", "Y", "Y", "Rh", "Rh", "Rh", "Rh", "Rh", "Y", "Y", "Y", "Y", "Y", "Rh", "Rh", "Rh", "Rh", "Rh", "Y", "Y", "Y", "Y", "Y"], "cartesian_positions_angstrom": [[-3.819, -11.128, -16.373], [-7.642, -3.703, -15.953], [-3.807, -1.348, -16.134], [-3.59, -6.338, -15.816], [-7.809, -8.594, -15.724], [-1.2, -1.326, -15.104], [-4.88, -8.943, -15.017], [-9.472, -11.015, -14.787], [-5.048, -3.966, -14.565], [-8.897, -5.533, -14.386], [-10.032, -8.157, -14.428], [-6.207, -6.563, -14.092], [-6.711, -11.205, -14.039], [-3.779, -1.427, -13.816], [-7.58, -2.722, -13.47], [-10.744, -9.739, -12.661], [-7.713, -8.423, -12.758], [-3.797, -7.1, -12.504], [-5.342, -9.978, -12.448], [-2.374, -2.61, -12.322], [-5.471, -2.112, -12.306], [-7.852, -0.244, -12.067], [-6.027, -5.446, -12.019], [-2.113, -4.992, -11.933], [-7.971, -11.802, -11.589], [-7.922, -3.872, -10.828], [-4.158, -3.907, -10.484], [-10.149, -9.858, -10.055], [-1.952, -1.37, -9.885], [-9.984, -6.752, -9.858], [-6.017, -6.9, -9.792], [-5.943, -9.862, -9.778], [-6.002, -1.328, -9.721], [-8.111, -10.061, -8.389], [-4.001, -5.984, -8.349], [-8.004, -5.969, -8.391], [-3.949, -10.003, -8.246], [-3.949, -2.015, -8.266], [-8.033, -2.044, -8.302], [-8.026, -8.025, -7.057], [-8.028, -12.012, -6.991], [-12.031, -12.038, -6.993], [-4.002, -7.991, -6.968], [-4.0, -4.022, -6.953], [-8.015, -4.025, -6.982], [-10.005, -8.011, -5.706], [-1.99, -4.021, -5.693], [-6.034, -8.015, -5.716], [-6.015, -4.016, -5.694], [-10.029, -12.044, -5.695], [-6.017, -12.032, -5.7], [-10.03, -10.03, -4.14], [-2.006, -6.018, -4.14], [-6.018, -10.03, -4.14], [-6.018, -6.018, -4.14], [-6.018, -2.006, -4.14], [-2.006, -2.006, -4.14], [-8.024, -10.03, -2.588], [-8.024, -6.018, -2.588], [-4.012, -10.03, -2.588], [-4.012, -6.018, -2.588], [-4.012, -2.006, -2.588], [-8.024, -2.006, -2.588], [-8.024, -8.024, -1.294], [-8.024, -4.012, -1.294], [-4.012, -8.024, -1.294], [-4.012, -4.012, -1.294], [-8.024, -12.035, -1.294], [0.0, 0.0, -1.294], [-10.03, -8.024, 0.0], [-2.006, -4.012, 0.0], [-6.018, -8.024, 0.0], [-6.018, -4.012, 0.0], [-10.03, -12.035, 0.0], [-6.018, -12.035, 0.0], [-10.03, -10.03, 1.552], [-2.006, -6.018, 1.552], [-6.018, -10.03, 1.552], [-6.018, -6.018, 1.552], [-6.018, -2.006, 1.552], [-2.006, -2.006, 1.552], [-8.024, -10.03, 3.104], [-8.024, -6.018, 3.104], [-4.012, -10.03, 3.104], [-4.012, -6.018, 3.104], [-4.012, -2.006, 3.104], [-8.024, -2.006, 3.104], [-8.024, -8.024, 4.398], [-8.024, -4.012, 4.398], [-4.012, -8.024, 4.398], [-4.012, -4.012, 4.398], [-8.024, -12.035, 4.398], [0.0, 0.0, 4.398], [-10.028, -8.053, 5.714], [-2.008, -3.986, 5.685], [-6.021, -8.06, 5.686], [-6.016, -3.994, 5.714], [-10.029, -12.043, 5.713], [-6.018, -12.044, 5.737], [-10.021, -10.062, 7.277], [-6.002, -1.985, 7.283], [-2.01, -2.024, 7.281], [-6.028, -10.026, 7.274], [-1.987, -5.994, 7.177], [-5.999, -6.05, 7.179], [-4.023, -9.967, 8.804], [-8.026, -2.098, 8.812], [-4.008, -1.949, 8.9], [-8.026, -10.13, 8.89], [-8.025, -6.25, 8.785], [-4.008, -5.811, 8.779], [-3.536, -7.88, 9.662], [-7.511, -4.185, 9.655], [-4.068, -3.91, 10.222], [-8.082, -8.169, 10.204], [-4.132, -0.019, 10.306], [-4.25, -10.175, 11.557], [-8.261, -1.904, 11.566], [-6.157, -0.021, 11.656], [-6.16, -4.101, 11.59], [-10.179, -7.974, 11.576], [-2.454, -3.894, 12.02], [-6.472, -8.166, 11.997], [-2.455, -0.014, 12.144], [-4.446, -6.399, 12.515], [-8.451, -5.698, 12.442], [-4.59, -2.131, 12.852], [-8.599, -9.942, 12.839], [-0.65, -0.011, 13.91], [-1.93, -2.199, 13.938], [-5.941, -9.854, 13.92], [-5.986, -4.68, 13.994], [-9.989, -7.386, 13.981], [-6.212, -0.019, 14.09], [-3.036, -4.707, 14.906], [-7.1, -7.341, 14.9], [-3.331, -9.541, 15.028], [-7.351, -2.543, 15.041], [-3.337, -0.02, 15.165], [-8.634, -9.662, 15.897], [-4.609, -2.414, 15.94], [-8.511, -4.956, 15.972], [-4.52, -7.096, 15.849], [-0.594, -0.037, 16.294], [-5.833, -4.83, 16.968], [-1.914, -2.44, 17.096], [-5.928, -0.041, 17.114], [-5.929, -9.644, 17.048], [-9.885, -7.233, 16.967], [-7.231, -2.436, 18.062], [-3.204, -0.042, 18.142], [-11.282, -9.67, 18.02], [-7.235, -7.243, 17.956], [-3.172, -4.828, 17.971], [-4.571, -7.25, 18.952], [-8.505, -4.806, 19.004], [-4.567, -2.431, 19.122], [-0.505, -0.054, 19.17], [-8.589, -9.66, 18.998], [-5.861, -4.849, 20.064], [-1.826, -2.394, 20.148], [-5.831, -0.037, 20.249], [-5.933, -9.66, 20.041], [-9.938, -7.256, 20.018], [-11.211, -9.676, 21.063], [-7.363, -7.158, 21.038], [-3.098, -4.794, 20.954], [-7.173, -2.481, 21.221], [-3.218, -0.062, 21.118]]}, "structure_relaxed_in_r2scan": {"lattice_angstrom": [[-8.024, 0.0, 0.0], [-4.012, -12.035, 0.0], [-0.747, 3.834, 38.099]], "species": ["Rh", "Rh", "Rh", "Rh", "Rh", "Y", "Y", "Y", "Y", "Y", "P", "Rh", "Rh", "P", "P", "Rh", "Y", "Y", "P", "Rh", "Rh", "Y", "P", "P", "Y", "Y", "Y", "In", "In", "In", "In", "In", "In", "P", "P", "P", "P", "P", "P", "Al", "Al", "Al", "Al", "Al", "Al", "P", "P", "P", "P", "P", "P", "In", "In", "In", "In", "In", "In", "P", "P", "P", "P", "P", "P", "Al", "Al", "Al", "Al", "Al", "Al", "P", "P", "P", "P", "P", "P", "In", "In", "In", "In", "In", "In", "P", "P", "P", "P", "P", "P", "Al", "Al", "Al", "Al", "Al", "Al", "P", "P", "P", "P", "P", "P", "In", "In", "In", "In", "In", "In", "P", "P", "P", "P", "P", "P", "Al", "Al", "Al", "Al", "Al", "Y", "Y", "P", "P", "P", "P", "P", "P", "Y", "Y", "Y", "Y", "Al", "Rh", "Rh", "Rh", "Rh", "Rh", "Y", "Y", "Y", "Y", "Y", "Rh", "Rh", "Rh", "Rh", "Rh", "Y", "Y", "Y", "Y", "Y", "Rh", "Rh", "Rh", "Rh", "Rh", "Y", "Y", "Y", "Y", "Y", "Rh", "Rh", "Rh", "Rh", "Rh", "Y", "Y", "Y", "Y", "Y"], "cartesian_positions_angstrom": [[-3.818, -11.173, -16.31], [-7.622, -3.698, -15.882], [-3.79, -1.411, -16.119], [-3.518, -6.387, -15.719], [-7.823, -8.566, -15.691], [-1.211, -1.395, -15.114], [-4.884, -8.978, -15.002], [-9.428, -11.053, -14.719], [-4.992, -3.982, -14.441], [-8.908, -5.595, -14.39], [-9.989, -8.241, -14.367], [-6.224, -6.594, -14.054], [-6.592, -11.259, -13.92], [-3.807, -1.396, -13.82], [-7.504, -2.708, -13.522], [-10.794, -9.688, -12.59], [-7.668, -8.413, -12.676], [-3.797, -7.058, -12.538], [-5.298, -9.894, -12.374], [-2.466, -2.544, -12.299], [-5.506, -2.029, -12.352], [-7.926, -0.249, -12.171], [-6.024, -5.492, -11.955], [-2.154, -4.932, -11.975], [-7.919, -11.792, -11.525], [-7.934, -3.866, -10.86], [-4.188, -3.887, -10.482], [-10.167, -9.982, -10.039], [-1.934, -1.405, -9.852], [-9.981, -6.757, -9.902], [-6.036, -6.942, -9.766], [-5.908, -9.939, -9.735], [-6.047, -1.295, -9.772], [-8.112, -10.051, -8.39], [-4.0, -5.986, -8.369], [-8.026, -5.967, -8.39], [-3.928, -9.996, -8.2], [-3.986, -2.002, -8.285], [-8.014, -2.045, -8.29], [-8.036, -8.012, -7.073], [-8.039, -12.016, -7.014], [-12.029, -12.047, -6.993], [-4.0, -7.974, -6.973], [-4.008, -4.016, -6.976], [-8.022, -4.035, -6.99], [-10.006, -8.01, -5.696], [-2.001, -4.018, -5.692], [-6.039, -8.012, -5.716], [-6.018, -4.017, -5.694], [-10.027, -12.04, -5.684], [-6.027, -12.032, -5.7], [-10.03, -10.03, -4.14], [-2.006, -6.018, -4.14], [-6.018, -10.03, -4.14], [-6.018, -6.018, -4.14], [-6.018, -2.006, -4.14], [-2.006, -2.006, -4.14], [-8.024, -10.03, -2.588], [-8.024, -6.018, -2.588], [-4.012, -10.03, -2.588], [-4.012, -6.018, -2.588], [-4.012, -2.006, -2.588], [-8.024, -2.006, -2.588], [-8.024, -8.024, -1.294], [-8.024, -4.012, -1.294], [-4.012, -8.024, -1.294], [-4.012, -4.012, -1.294], [-8.024, -12.035, -1.294], [0.0, 0.0, -1.294], [-10.03, -8.024, 0.0], [-2.006, -4.012, 0.0], [-6.018, -8.024, 0.0], [-6.018, -4.012, 0.0], [-10.03, -12.035, 0.0], [-6.018, -12.035, 0.0], [-10.03, -10.03, 1.552], [-2.006, -6.018, 1.552], [-6.018, -10.03, 1.552], [-6.018, -6.018, 1.552], [-6.018, -2.006, 1.552], [-2.006, -2.006, 1.552], [-8.024, -10.03, 3.104], [-8.024, -6.018, 3.104], [-4.012, -10.03, 3.104], [-4.012, -6.018, 3.104], [-4.012, -2.006, 3.104], [-8.024, -2.006, 3.104], [-8.024, -8.024, 4.398], [-8.024, -4.012, 4.398], [-4.012, -8.024, 4.398], [-4.012, -4.012, 4.398], [-8.024, -12.035, 4.398], [0.0, 0.0, 4.398], [-10.029, -8.042, 5.715], [-2.009, -3.994, 5.686], [-6.022, -8.047, 5.686], [-6.019, -3.999, 5.715], [-10.028, -12.04, 5.698], [-6.017, -12.043, 5.725], [-10.016, -10.061, 7.287], [-6.001, -1.983, 7.292], [-2.003, -2.025, 7.29], [-6.022, -10.024, 7.28], [-1.994, -5.996, 7.22], [-6.01, -6.046, 7.22], [-4.016, -9.972, 8.795], [-8.021, -2.08, 8.808], [-4.003, -1.951, 8.881], [-8.018, -10.125, 8.874], [-8.035, -6.244, 8.823], [-4.02, -5.81, 8.81], [-3.506, -7.89, 9.647], [-7.476, -4.162, 9.638], [-4.067, -3.892, 10.226], [-8.082, -8.188, 10.21], [-4.092, -0.021, 10.289], [-4.242, -10.201, 11.558], [-8.251, -1.886, 11.581], [-6.138, -0.024, 11.597], [-6.14, -4.081, 11.57], [-10.162, -7.999, 11.556], [-2.441, -3.878, 12.024], [-6.454, -8.194, 12.003], [-2.468, -0.022, 12.127], [-4.43, -6.359, 12.441], [-8.438, -5.736, 12.36], [-4.581, -2.124, 12.824], [-8.597, -9.955, 12.813], [-0.705, -0.006, 13.927], [-1.955, -2.188, 13.925], [-5.972, -9.857, 13.897], [-6.053, -4.65, 13.925], [-10.044, -7.417, 13.908], [-6.31, -0.014, 13.995], [-3.031, -4.712, 14.885], [-7.083, -7.333, 14.881], [-3.335, -9.539, 15.02], [-7.342, -2.518, 15.038], [-3.356, -0.021, 15.175], [-8.643, -9.649, 15.906], [-4.613, -2.422, 15.954], [-8.501, -4.916, 15.991], [-4.502, -7.105, 15.891], [-0.602, -0.021, 16.302], [-5.821, -4.833, 16.965], [-1.909, -2.435, 17.106], [-5.939, -0.037, 17.103], [-5.922, -9.636, 17.048], [-9.871, -7.212, 16.959], [-7.216, -2.423, 18.098], [-3.219, -0.039, 18.136], [-11.267, -9.664, 18.049], [-7.218, -7.227, 17.969], [-3.161, -4.83, 17.99], [-4.558, -7.254, 18.99], [-8.488, -4.79, 19.025], [-4.554, -2.449, 19.126], [-0.522, -0.041, 19.189], [-8.58, -9.644, 18.991], [-5.851, -4.849, 20.075], [-1.808, -2.406, 20.178], [-5.843, -0.032, 20.156], [-5.932, -9.666, 20.038], [-9.922, -7.264, 20.008], [-11.184, -9.671, 21.111], [-7.363, -7.163, 21.059], [-3.081, -4.826, 20.984], [-7.134, -2.442, 21.255], [-3.252, -0.08, 21.127]]}}], "notes_on_the_results": {"notes": ["in cells 1, 2, 3 and 4 the two interfaces together are rich in the semiconductor's anions, as the search could choose among a face's endings and add atoms; a real contact with fewer to draw on could have another barrier", "in all of its cells the two crystals have mixed, so the interface isn't abrupt: the barrier there is that of the mixed layer found, and not of the contact's own crystal and face, and the interface energy includes the heat of that reaction, as far as this thin cell and short search let it go", "the search could add or remove atoms at the chemical potentials given, as if from a reservoir, and the interface energy includes what that gained; had the two crystals been their only source, with pure elements left over or the alloy's proportions shifted, the same cells would give −0.04 J/m², or less if those elements reacted in turn", "along (001) this ordered alloy is a stack of pure planes, and the search tried only three of each face's four endings, so which parent compound's layer meets the contact, and a surplus of up to a plane, may come from that limit or from only a slight preference"]}, "run_times": ["structure search with the learned potential PET-MAD, 5 runs (113 to 169 atoms): 457 to 637 s each on 16 vCPUs (AMD EPYC, Intel Xeon).", "r²SCAN relaxation in our DFT code, 4 runs (113 to 169 atoms): 172 to 317 s each on 16 vCPUs (AMD EPYC, Intel Xeon).", "r²SCAN single point in our DFT code (169 atoms): 1,365 s on 16 vCPUs (Intel Xeon).", "r²SCAN single point in our DFT code, 3 runs (113 to 169 atoms): 130 to 371 s each on 16 vCPUs (AMD EPYC, Intel Xeon)."]}